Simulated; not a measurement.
{"what": "Modifying a surface, as before an etch: S replaced by F, on a monolayer of MoS₂", "coverage": "12 exchanges in the cell, which is 8.6 per nm², or 3/4 for each (1×1) cell of the unreconstructed face", "series": "The coverage changes, through 2, 4, 8, 12 and 16 in the cell.", "method": "Plane-wave PAW DFT in our DFT code, with a smooth cutoff centred on 570 eV, a Γ-centred 3×3 mesh, a dipole correction, and Gaussian smearing of 0.02 eV, extrapolated to zero. Slabs and gases were relaxed in r²SCAN+rVV10. RPBE, rev-vdW-DF2 and HSE06 are single points on the r²SCAN+rVV10 structures and lattice, and of those only rev-vdW-DF2 has dispersion. The cell keeps the untreated lattice, so a modified layer can be strained. Energies have no zero-point, thermal or spin–orbit terms, and none is a barrier. Each slab's energy had a search for lower electronic states, spin-polarised ones included (a lighter one in HSE06). Each gas is the lowest of a few shapes, in each functional's own lowest spin, which needn't be the measured ground state.", "starting_surface": "Mo₁₆S₃₂, over 139.5 Å². The sheet has the bulk crystal's lattice, and its lowest plane of atoms is held.", "search": "Basin hopping with short anneals, on the learned potentials PET-MAD-XS and PET-MAD-S (1.6), which have no spin, tried 31,699 structures, with the added atoms on the surface, in its bonds and beneath it. From the lowest, 200 more were tried on another learned potential. The lowest structures with other added elements were also tried here, first on a learned potential. The surface's own atoms could move, but none was added or lost beyond the exchange, which fixes only the net composition. A structure didn't count if a molecule had come off, if two like added atoms had bonded, if one lay among the held atoms, or if it stood over 6 Å above the starting top. DFT calculated 19 of them and relaxed 18, with PET-MAD-S choosing the optimiser's steps. DFT ranked them without spin, apart from the few that had a search for lower states, and then tried 8 of the others again with spin. The lowest in this cell needn't be the real surface's form, nor one that it can reach.", "known_errors": "This surface's values haven't been checked against measurements. On elemental metals, r²SCAN+rVV10 overbound 14 measured adatoms by a mean 12% of their bonds (0.41 eV), and RPBE erred by 5%. Against nine measured enthalpies of reactions among main-group gases, the bare electronic energies were off by a mean 2% (0.16 eV) in r²SCAN+rVV10, 8% in RPBE, 5% in rev-vdW-DF2 and 2% in HSE06. Against four of tungsten's fluorides, which also lack spin–orbit coupling, r²SCAN+rVV10 overbound by a mean 7% (0.9 eV). Removal energies haven't been checked against measurements, and aren't etch rates. They can jump by several eV between coverages, with how well the hole heals. Of about 1,600 whose remaining atoms another calculation also reached, a fifth were over 10% lower with the rest in its lowest known form. RPBE's removal energies can be far below the others'. In one test each on Si, TiN and HfO₂, relaxing the slabs in RPBE at its own volume raised them by 1, 5 and 19% (up to 0.65 eV), which closed under a fifth of that difference. A second search, twice as hard and from another seed, ended over 0.05 eV a cell above or below the first in 3 of 78 plain overlayers, and in 33 of 76 rebuilt layers. Those 33 differed by a median 3% of the mean reaction energy (0.04 eV), and four by over 10%. On the same structures and one k-point, VASP differed from our DFT code by a mean 0.7% in both 173 reaction energies (0.01 eV) and 100 removal energies (0.03 eV). Lower structures can still have been missed. A rebuilt layer's shift of levels depends on the structure that its search ended in, which all the methods share. In 76 such layers a second search moved it by a mean 22% (0.24 eV) in r²SCAN+rVV10, and by up to 2 eV, with a change of sign. It moved 78 plain overlayers' shifts by a mean 4%, and seven of those by 0.05 to 0.5 eV.", "lowest_structure_in_r²SCAN+rVV10": "Back bonds broken in the cell, besides those of the atoms that were exchanged: 4. Added atoms that lie beneath a neighbour: 0. New bonds among the surface's own atoms: 4 Mo–S. Its top atoms all lie about 1.7 Å to the side of the S atoms' starting places, and its shortest Mo–Mo distance is 2.66 Å, against 3.17 at first, so this is another phase of the sheet.", "reaction_energies_eV (negative is downhill)": [{"reaction": "S(surface) + HF(g) + 1/2 H₂(g) → F(surface) + H₂S(g)", "mean_from_the_starting_surface": {"r²SCAN+rVV10": 1.34, "RPBE": 1.34, "rev-vdW-DF2": 1.59, "HSE06": 1.43}, "methods_on_its_sign": "they agree", "mean_from_8_to_12_in_the_cell": {"r²SCAN+rVV10": 0.98, "RPBE": 0.99, "rev-vdW-DF2": 1.22, "HSE06": 0.95}}, {"reaction": "S(surface) + 1/2 F₂(g) → F(surface) + 1/2 S₂(g)", "mean_from_the_starting_surface": {"r²SCAN+rVV10": -0.66, "RPBE": -0.59, "rev-vdW-DF2": -0.36, "HSE06": -0.53}, "methods_on_its_sign": "they agree"}], "taking_off_an_atom": {"about": "The energy to take one atom of the surface into the gas, alone or with ligands from within 5 Å. PET-MAD-S ranked up to 12 unlike atoms that have enough within that reach, mostly with only their own and the nearest others, and DFT relaxed what the easiest of those left behind. That had no further search, so each value is an upper bound on its reaction's energy in this cell. A lone atom was taken from a modified site. Bonds and moves are net changes, since a like atom can drop into the hole. Only these products were tried.", "from_this_surface": [{"leaves_as": "MoF₆(g)", "its_unpaired_electrons_in_r²SCAN+rVV10": 0, "energy_eV": {"r²SCAN+rVV10": 10.84, "RPBE": 6.76, "rev-vdW-DF2": 9.18, "HSE06": 9.98}, "methods_on_the_sign": "they agree", "bonds_cut": {"Mo–S": 3, "Mo–F": 15}, "its_ligands": "It had 3 of its 6 ligands, and took 3 from other atoms.", "atoms_tried": 3, "largest_move_of_the_rest_Å": 0.28, "doubts": ["Some of these results are doubtful; see the notes after them."], "notes_on_the_results": {"doubts": ["In rev-vdW-DF2 the program warned of: unconfirmed state."]}}, {"leaves_as": "SF₄(g)", "its_unpaired_electrons_in_r²SCAN+rVV10": 0, "energy_eV": {"r²SCAN+rVV10": 15.62, "RPBE": 12.24, "rev-vdW-DF2": 13.96, "HSE06": 14.73}, "methods_on_the_sign": "they agree", "bonds_cut": {"Mo–S": 3, "Mo–F": 12}, "its_ligands": "It had none of its 4 ligands, and took 4 from other atoms.", "atoms_tried": 1, "largest_move_of_the_rest_Å": 0.24, "doubts": ["Some of these results are doubtful; see the notes after them."], "with_the_rest_in_its_lowest_known_form": {"about": "Another calculation reached a lower structure of the remaining atoms, by taking SF₄ off the surface with S replaced by F (12 in the cell), in another structure of that surface. Getting there from this one may take several hops, which weren't calculated.", "energy_eV": {"r²SCAN+rVV10": 15.28, "RPBE": 12.01, "rev-vdW-DF2": 13.71, "HSE06": 14.42}, "doubts": ["Some of these results are doubtful; see the notes after them."], "notes_on_the_results": {"doubts": ["In rev-vdW-DF2 the program warned of: unconfirmed state."]}}, "notes_on_the_results": {"doubts": ["In rev-vdW-DF2 the program warned of: unconfirmed state."]}}], "from_the_starting_surface": [{"leaves_as": "S(g)", "its_unpaired_electrons_in_r²SCAN+rVV10": 2, "energy_eV": {"r²SCAN+rVV10": 6.11, "RPBE": 5.17, "rev-vdW-DF2": 6.06, "HSE06": 5.93}, "methods_on_the_sign": "they agree", "bonds_cut": {"Mo–S": 3}, "atoms_tried": 1, "largest_move_of_the_rest_Å": 0.07}]}, "the_modified_layer": {"about": "All in r²SCAN+rVV10, as means over each group. For the surface's own atoms, two numbers are the values before and after the modification. Bonds are judged by distance. A back bond joins two of the starting surface's atoms, other than H and terminal groups, and counts as broken once it's 25% longer or another atom has gone into it. ICOHP (more negative for a stronger covalent bond, and not a bond energy) and the bond order ICOBI come from our DFT code's own, still provisional projection, and compare only between bonds of the same elements. Bader's charges are left out where their basins are in doubt. Löwdin's depend on the projection, and show only trends.", "added_atoms": [{"atoms": "12 F, bonded to 3 Mo", "height_over_those_Å": 1.11, "Bader_charge_e": -0.75, "Löwdin_charge_e": -0.51, "F–Mo": {"length_Å": 2.24, "range_Å": [2.22, 2.28], "ICOHP_eV": -1.92, "ICOBI": 0.21}}], "lowest_and_highest_added_atom_over_the_starting_top_Å": [-0.56, -0.25], "mean_distance_to_the_nearest_like_added_atom_Å": {"F": 2.96}, "the_surface's_atoms": [{"atoms": "12 Mo, bonded to 2 F of the added atoms", "rise_Å": 0.0, "Bader_charge_e": [1.33, 1.39], "change_of_Löwdin_charge_e": 0.22, "back_bonds_an_atom": {"before": 6.0, "kept": 3.7, "broken": 0.3, "lost_in_the_exchange": 2.0, "new": {"S": 0.3}}, "kept_back_bonds": {"to": "S", "length_Å": [2.403, 2.411], "ICOHP_eV": [-3.46, -3.49], "ICOBI": [0.652, 0.676]}}, {"atoms": "4 Mo, bonded to 3 F of the added atoms", "rise_Å": -0.02, "Bader_charge_e": [1.33, 1.46], "change_of_Löwdin_charge_e": 0.32, "size_of_the_Hirshfeld_moment_μB": [0, 0.94], "back_bonds_an_atom": {"before": 6.0, "kept": 3.0, "lost_in_the_exchange": 3.0}, "kept_back_bonds": {"to": "S", "length_Å": [2.403, 2.405], "ICOHP_eV": [-3.46, -3.62], "ICOBI": [0.652, 0.734]}}], "broken_back_bonds_in_the_cell": 4, "the_cell's_net_and_summed_absolute_moments_μB": {"after": [4.0, 4.5]}}, "levels_eV": {"about": "The edges are the highest filled and lowest empty levels on the mesh, from the vacuum over the top face.", "edges": {"r²SCAN+rVV10": {"before": {"whole_slab": [-6.16, -4.4]}, "after": {"whole_slab": [-5.57, -4.99]}}, "HSE06": {"before": {"whole_slab": [-6.38, -4.23]}, "after": {"whole_slab": [-6.04, -4.78]}}}, "rise_of_the_vacuum_level_over_the_held_atoms'_potential": {"r²SCAN+rVV10": -0.29, "RPBE": -0.25, "rev-vdW-DF2": -0.24, "HSE06": -0.28}}, "other_structures": {"others_that_r²SCAN+rVV10_relaxed_to_within_0.01_to_0.2_eV_a_cell": 2}, "structure": {"about": "Relaxed in r²SCAN+rVV10, in Cartesian Å, and without its 0 deepest atoms.", "cell": [[12.693, 0.0, 0.0], [-6.346, 10.992, 0.0], [0.0, 0.0, 23.0]], "added": ["F 6.60 5.64 4.87", "F -1.34 8.39 4.87", "F 9.77 0.14 4.87", "F 1.83 2.89 4.86", "F 6.37 0.01 4.57", "F 3.20 5.51 4.57", "F -3.15 5.51 4.56", "F 1.61 8.26 4.56", "F -4.74 8.26 4.56", "F -1.56 2.76 4.56", "F 4.78 2.77 4.56", "F 0.02 0.02 4.56"], "others": ["S 7.98 2.78 5.35", "S 4.81 8.27 5.35", "S 0.05 5.52 5.35", "S 3.22 0.03 5.35", "Mo 6.63 2.00 3.58", "Mo 3.45 7.49 3.58", "Mo -1.31 4.74 3.58", "Mo -4.48 10.24 3.57", "Mo 7.85 4.36 3.56", "Mo 9.29 1.88 3.56", "Mo 6.11 7.37 3.56", "Mo -0.08 7.11 3.56", "Mo -1.82 10.12 3.56", "Mo 4.68 9.86 3.56", "Mo 1.35 4.62 3.56", "Mo 3.09 1.61 3.56", "Mo -2.92 7.48 3.55", "Mo 5.02 4.73 3.55", "Mo 1.84 10.23 3.55", "Mo 0.26 1.98 3.54", "S 7.93 6.41 2.01", "S 7.93 0.92 2.01", "S 6.35 3.67 2.01", "S 4.76 6.41 2.01", "S 9.52 3.67 2.01", "S -1.59 6.41 2.01", "S 0.00 9.16 2.01", "S 3.17 9.16 2.01", "S 1.59 6.41 2.01", "S -3.17 9.16 2.01", "S 6.35 9.16 2.01", "S 3.17 3.67 2.01", "S 4.76 0.92 2.01", "S 11.10 0.92 2.01", "S 0.00 3.67 2.01", "S 1.59 0.92 2.00"]}, "run_times": ["r²SCAN+rVV10 relaxation of the starting surface in our DFT code, with other functionals' single points (48 atoms): 445 s on 16 vCPUs (AMD EPYC).", "r²SCAN+rVV10 relaxations of a gas in our DFT code, with other functionals' single points, 8 runs (1 to 7 atoms): 29 to 1,851 s each on 8 vCPUs (AMD EPYC).", "relaxations with the treatment undone, on the learned potential PET-MAD-S (1.6): 40 s on 16 vCPUs (Intel Xeon 6975P-C).", "r²SCAN+rVV10 relaxations of the surfaces that products leave behind, in our DFT code, with other functionals' single points, 2 runs (43 to 47 atoms): 593 to 18,849 s each on 16 vCPUs (AMD EPYC, Intel Xeon 6975P-C).", "HSE06 single points in our DFT code, from r²SCAN+rVV10's states, 2 runs (41 to 47 atoms): 60 to 134 s each on one H100.", "basin hopping on the learned potentials PET-MAD-XS and PET-MAD-S (1.6), 2 runs (48 atoms): 1,752 to 2,039 s each on 16 vCPUs (AMD EPYC).", "random changes to structures, with no calculation: 6 s on 4 vCPUs (AMD EPYC).", "relaxations with a learned potential, and not DFT, 2 runs (48 atoms): 1 to 13 s each on one shared H100.", "r²SCAN+rVV10 relaxations of a coverage's candidates in our DFT code, with other functionals' single points, 2 runs (48 atoms): 6,445 to 9,687 s each on 16 vCPUs (AMD EPYC, Intel Xeon 6975P-C)."]}